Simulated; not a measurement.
{"formula": "Ca4Pd3Cu", "space_group": "Pmm2", "property": "relaxed structure and formation energy", "method": {"name": "r²SCAN", "program": "dft", "known_error": "On alloys and other crystals with few anions or none in our tests, it missed measured formation enthalpies by 0.05 eV per atom and volumes by 1.5% on average. Its competing phases and elements may have used any of our builds. Put on one zero, their energies agreed within 0.13 meV per atom in nine of ten, but about one magnetic run in fifty ended in another state."}, "notes": ["A learned potential took the relaxation's first steps, and DFT finished it. No distortion of lower symmetry was looked for, except any that an order of spins or orbitals brings, so the crystal may be unstable against one.", "The hull is built from a list of measured and predicted phases of these elements, in the same method. Most of those were relaxed by a learned potential and then loosely by DFT, which in a few left the potential's cell as it was.", "In our tests the cohesive energies of 22 transition metals missed by 0.4 eV per atom on average, and a compound carries its elements' errors in proportion.", "The states at the Fermi level are averaged over about 0.1 eV.", "A label such as Ca1 counts that element's sites, in the structure's order.", "The formation energy is relative to fcc Ca, fcc Pd (ferromagnetic in r²SCAN, unlike the real metal; the moments lower that metal by about 10 meV per Pd atom) and fcc Cu.", "Our list of phases has no other structure of this formula, so none was compared."], "values": {"formation_energy_eV_per_atom": -0.554, "energy_above_hull_meV_per_atom": 18, "cohesive_energy_eV_per_atom": 3.62, "band_gap_eV": 0.0, "states_at_fermi_level_per_eV_per_atom": 0.36, "unenhanced_sommerfeld_coefficient_mJ_per_K2_per_mol_of_atoms": 0.84, "density_g_per_cm3": 4.83, "volume_Å3_per_atom": 23.36, "magnetic_order": "none", "dimensions_of_bonding": 3, "is_polar": true, "nearest_neighbours_Å": {"Pd–Cu": 2.56, "Pd–Pd": 2.76, "Ca–Pd": 2.99}, "neighbours": {"Ca1": "3 Pd (2 at 2.99 and 1 at 3.02 Å), 4 Cu at 3.06 Å and 6 Ca (2 at 3.79 and 4 at 3.80 Å)", "Ca2": "5 Pd (1 at 3.00 and 4 at 3.07 Å), 2 Cu at 3.01 Å and 6 Ca (4 at 3.76 and 2 at 3.79 Å)", "Ca3": "7 Pd (4 at 3.01, 2 at 3.10 and 1 at 3.22 Å) and 6 Ca (2 at 3.68 and 4 at 3.76 Å)", "Ca4": "6 Pd (4 at 3.00 and 2 at 3.06 Å), 1 Cu at 3.26 Å and 6 Ca (2 at 3.68 and 4 at 3.80 Å)", "Pd1 and Pd2": "2 Pd at 2.76 Å and 7 Ca at 3.00 to 3.10 Å", "Pd3": "2 Cu at 2.56 Å (115° apart) and 7 Ca (2 at 2.99, 4 at 3.07 and 1 at 3.22 Å)", "Cu": "2 Pd at 2.56 Å (115° apart) and 7 Ca (2 at 3.01, 4 at 3.06 and 1 at 3.26 Å)"}, "shortest_distances_of_other_pairs_Å": {"Cu–Cu": 3.99}, "lowest_mixture_of_other_formulas": [{"formula": "Ca3Pd2", "space_group": "R-3", "share_of_atoms": 0.573, "formation_energy_eV_per_atom": -0.621, "structure_is_from": "the Materials Project"}, {"formula": "Ca2Pd2Cu", "space_group": "Immm", "share_of_atoms": 0.365, "formation_energy_eV_per_atom": -0.573, "structure_is_by_analogy": true}, {"formula": "CaCu5", "space_group": "P6/mmm", "share_of_atoms": 0.062, "formation_energy_eV_per_atom": -0.115, "structure_is_from": "the Materials Project"}], "energy_above_that_mixture_meV_per_atom": 18}, "structure": {"cell": {"a": 3.989, "b": 4.324, "c": 10.836}, "sites": [["Ca", "1a", 0, 0, 0], ["Ca", "1b", 0, 0.5, 0.2871], ["Ca", "1c", 0.5, 0, 0.503], ["Ca", "1d", 0.5, 0.5, 0.7781], ["Pd", "1a", 0, 0, 0.7216], ["Pd", "1b", 0, 0.5, 0.5638], ["Pd", "1c", 0.5, 0, 0.2055], ["Cu", "1d", 0.5, 0.5, 0.0787]], "relaxed_in": "r²SCAN", "before_relaxation": {"source": "a calculated one from the Alexandria database", "space_group": "Pmm2", "cell": {"a": 4.006, "b": 4.368, "c": 10.935}, "sites": [["Ca", "1a", 0, 0, 0], ["Ca", "1b", 0, 0.5, 0.2865], ["Ca", "1c", 0.5, 0, 0.5026], ["Ca", "1d", 0.5, 0.5, 0.7779], ["Pd", "1a", 0, 0, 0.7226], ["Pd", "1b", 0, 0.5, 0.5626], ["Pd", "1c", 0.5, 0, 0.207], ["Cu", "1d", 0.5, 0.5, 0.076]]}}, "notes_on_the_results": {"notes": ["The relaxed crystal is itself among the listed phases, one from Alexandria.", "No lower state came from starting with parallel spins."]}, "run_times": {"relaxation_and_ground_state": ["The learned potential PET-MAD, first guess at the structure, which DFT may not use (8 atoms): 11 s on 4 vCPUs (Intel Xeon).", "r²SCAN single point, 5 runs (8 atoms): from 16 s (160 k-points, light settings) to 33 s (486 k-points) on 4 vCPUs (AMD EPYC), summing to 2.0 min.", "r²SCAN relaxation (8 atoms, 210 k-points, 5 steps): 13 s on 16 vCPUs (AMD EPYC).", "r²SCAN single point with band energies (8 atoms, 240 k-points, bands at 216 k-points): 9 s on 16 vCPUs (AMD EPYC).", "Together these used 15 vCPU-minutes."]}}